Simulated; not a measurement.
{"layers_of": "OH", "formula": "HO", "series": "Only the coverage changes.", "face": "Al₃Ta(110)", "about": "Part of a network of reactions for the thermal atomic layer deposition of Al3Ta on itself. The slab was cut from the crystal at rev-vdW-DF2's lattice (a = 3.846, c = 8.550 Å), and is 8.1 Å thick, with its lowest 57% of atoms held and Al outermost. In rev-vdW-DF2 it had the lowest surface energy of 23 endings of 9 low-index faces that aren't polar, each in its smallest cell, at chemical potentials midway between those of the film's equilibria with its two neighbouring solids. In rev-vdW-DF2's tests of this slab with Cl, CO and an adatom, a finer k-mesh than the energies' moved an energy of adsorption by up to 0.01 eV (0.7%), a wider cell (where the site was the same) by 0.01 eV (0.6%), and more held layers by 0.04 eV (2.3%), where the percentages are of those energies' mean size.", "method": "Plane-wave PAW DFT in our DFT code. rev-vdW-DF2 made the structures and vibrations, from starts that learned potentials proposed, and r²SCAN+rVV10, optB88-vdW and RPBE are single points on those structures. optB88-vdW is close kin to rev-vdW-DF2, so their agreement shows little. RPBE has no dispersion, so it binds large fragments too weakly, to the slab and to each other. A star marks what is adsorbed. Energies are electronic, with no zero-point energy unless they say so. PET-MAD ran with D3 dispersion. The slab is Al66Ta18, with its lowest 48 atoms held, in a cell of 1.40 nm² by 25 Å, with a dipole correction. Its k-mesh is 2×2 shifted for structures and 3×3 for energies, which are extrapolated from a Gaussian smearing of 0.2 eV. Each energy had a search for lower electronic states. rev-vdW-DF2's also tested for a magnet, and the other methods have spin only where it found one. Each layer is the lowest that was found with every copy whole and touching the slab, and with no atom of the slab over about 1.8 Å from its site. It has to repeat with the cell, so an order that doesn't fit is missed. Copies may not come within bonding distance, of about 1.25 single bonds, except by metal, Si or B atoms, or as bare P. Nothing here tests a layer against breaking up, or against a compound of the film.", "known_errors": ["Against 9 binding energies of H, O and small molecules on Ru, Rh and Ir, derived from measurements, the mean absolute error was 0.33 eV (29% of the mean size) in rev-vdW-DF2, 0.49 (43%) in r²SCAN+rVV10, 0.33 (29%) in optB88-vdW and 0.29 (25%) in RPBE. In rev-vdW-DF2, all of them were too strong. RPBE's error is mostly that of NH₃ and two alkanes, which it binds too weakly or not at all. In rev-vdW-DF2, 7 differences between them of over 0.2 eV (0.61 on average) were 25% off, and 100% had the right sign. So rev-vdW-DF2 missed our pass mark (0.2 eV and 25%, with differences under 50% off and 85% right in sign). Trends between faces are barely tested. No measured case had a halogen, a precursor or a large ligand, or was on Mo or a compound.", "Against the 7 densest layers seen in vacuum on Ru and Rh, the mean absolute error was 0.10 of a layer (17% of the mean size) in rev-vdW-DF2, 0.14 (23%) in r²SCAN+rVV10, 0.10 (17%) in optB88-vdW and 0.08 (14%) in RPBE. Ours end where one more molecule binds by under 30 kT, partly at assumed temperatures, and Cl's and Br's were 56% and 31% too dense in rev-vdW-DF2, though slow sticking may limit the measured ones. Against 2 measured falls of binding with coverage on Ru, the mean absolute error was 0.18 eV (41% of the mean size) in rev-vdW-DF2, 0.15 (34%) in r²SCAN+rVV10, 0.18 (40%) in optB88-vdW and 0.07 (16%) in RPBE. So rev-vdW-DF2 met our pass mark (20% in the layers, and 0.2 eV and 50% in the falls). No measured case was of a large ligand, or on Mo or a compound.", "For 42 random fragments and faces, a search twice as long from another seed differed by 0.010 eV a copy on average over 216 counts (4% of their mean change with coverage), and 0.24 at worst, where no atom of the slab had moved by over 0.8 Å. Where one had, it was 0.037 eV a copy on average over 69 counts (11% of their mean change with coverage), and 0.23 at worst.", "In 54 random cases with no spin in the narrower cells, VASP's r²SCAN+rVV10 gave the changes in a copy's mean energy with coverage within 0.011 eV of this program's on average (2.4% of their mean size), and 0.05 eV at worst."], "search": "At each count the learned potential PET-MAD began 80 to 128 relaxations, of ordered and random arrangements and of changes to the lowest. Another learned potential also ranked the lowest, with short anneals. DFT relaxed up to 4 of each count, and a lower one may exist.", "reaction": "H2O(g) → OH* + 0.5 H2(g)", "how_to_read": "A further copy's energy is the mean for those added since the row before. Structures have z from the clean slab's highest atom. Distances between copies leave out H. Only the last listed copy vibrates, with everything else still, and it needn't be a typical one.", "clean_face_in_rev-vdW-DF2": {"sides_Å": [[10.88, 0.0], [-2.72, 12.82]], "repeats_of_its_smallest_cell": 6, "work_function_eV": 4.01, "highest_atoms_Å": "Ta 2.72 0.00 -1.26; Ta 8.16 0.00 -1.26; Ta 5.44 4.28 -1.26; Ta 0.00 4.27 -1.26; Ta 2.72 8.55 -1.26; Ta 8.16 8.55 -1.26; Al 5.44 0.00 -1.05; Al 0.00 0.00 -1.05; Al 8.16 4.28 -1.05; Al 2.72 4.27 -1.05; Al 5.44 8.55 -1.05; Al 0.00 8.55 -1.05; Al 6.80 2.14 0.00; Al 1.36 2.14 0.00; Al -1.36 6.41 0.00; Al 4.08 6.41 0.00; Al 6.80 10.69 0.00; Al 1.36 10.69 0.00; Al 4.08 2.14 0.00; Al 9.52 2.14 0.00; Al 6.80 6.41 0.00; Al 1.36 6.41 0.00; Al 4.08 10.69 0.00; Al -1.36 10.69 0.00"}, "layers": [{"copies": 1, "per_nm²": 0.7, "each_further_copy_eV": {"rev-vdW-DF2": -1.46, "r²SCAN+rVV10": -1.54, "optB88-vdW": -1.55, "RPBE": -1.13, "range": "0.42 eV, 30% of their mean size (0.09 eV without RPBE)", "signs": "agree"}, "in_rev-vdW-DF2": {"copies_by_their_bonds": {"O to 2 Al": 1}, "bonds_to_the_slab_Å": {"O–Al": "1.92"}, "mean_bader_charge_e": -0.95, "work_function_eV": 3.94, "largest_move_of_a_slab_atom_Å": 0.11, "the_last_copy's_wavenumbers_cm-1": "152 295 408 544 827 3566", "structure_Å": "O 8.16 6.16 1.42; H 8.16 5.32 1.92"}}, {"copies": 3, "per_nm²": 2.2, "each_further_copy_eV": {"rev-vdW-DF2": -1.5, "r²SCAN+rVV10": -1.6, "optB88-vdW": -1.6, "RPBE": -1.12, "range": "0.48 eV, 33% of their mean size (0.10 eV without RPBE)", "signs": "agree"}, "mean_of_all_copies_eV": {"rev-vdW-DF2": -1.49, "r²SCAN+rVV10": -1.58, "optB88-vdW": -1.58, "RPBE": -1.12}, "in_rev-vdW-DF2": {"copies_by_their_bonds": {"O to 2 Al": 3}, "bonds_to_the_slab_Å": {"O–Al": "1.88 to 1.91"}, "to_the_nearest_other_copy_Å": "2.91", "mean_bader_charge_e": -0.95, "work_function_eV": 3.81, "largest_move_of_a_slab_atom_Å": 0.24, "the_last_copy's_wavenumbers_cm-1": "146 392 421 517 826 3580", "structure_Å": "O 8.05 6.10 1.44; H 8.02 5.25 1.92; O 2.83 6.11 1.44; H 2.86 5.26 1.93; O 0.00 6.76 1.46; H 0.00 7.60 1.97"}}, {"copies": 6, "per_nm²": 4.3, "each_further_copy_eV": {"rev-vdW-DF2": -1.42, "r²SCAN+rVV10": -1.5, "optB88-vdW": -1.51, "RPBE": -1.03, "range": "0.48 eV, 35% of their mean size (0.09 eV without RPBE)", "signs": "agree"}, "mean_of_all_copies_eV": {"rev-vdW-DF2": -1.46, "r²SCAN+rVV10": -1.54, "optB88-vdW": -1.55, "RPBE": -1.08}, "in_rev-vdW-DF2": {"copies_by_their_bonds": {"O to 2 Al": 6}, "bonds_to_the_slab_Å": {"O–Al": "1.88 to 1.92"}, "to_the_nearest_other_copy_Å": "2.87 to 2.97", "mean_bader_charge_e": -0.95, "work_function_eV": 3.67, "largest_move_of_a_slab_atom_Å": 0.24, "the_last_copy's_wavenumbers_cm-1": "162 355 422 671 899 3495", "structure_Å": "O 8.25 10.94 1.45; H 8.27 11.78 1.96; O 5.43 7.00 1.46; H 5.44 6.50 2.30; O 8.13 6.01 1.43; H 8.13 5.10 1.77; O 2.74 6.00 1.45; H 2.75 5.09 1.80; O 0.00 6.83 1.42; H 0.00 7.70 1.86; O 5.36 10.24 1.41; H 5.33 9.32 1.75"}}, {"copies": 9, "per_nm²": 6.5, "mean_of_all_copies_eV": {"rev-vdW-DF2": -1.44, "r²SCAN+rVV10": -1.52, "optB88-vdW": -1.55, "RPBE": -1.03}, "in_rev-vdW-DF2": {"copies_by_their_bonds": {"O to 2 Al": 8, "O to 2 Al and 1 Ta": 1}, "bonds_to_the_slab_Å": {"O–Al": "1.84 to 2.02", "O–Ta": "2.37"}, "to_the_nearest_other_copy_Å": "2.41 to 3.45", "mean_bader_charge_e": -0.94, "work_function_eV": 3.31, "largest_move_of_a_slab_atom_Å": 1.03, "the_last_copy_is_bonded": "O to 2 Al and 1 Ta", "the_last_copy's_wavenumbers_cm-1": "290 316 441 633 739 3524", "structure_Å": "O 8.07 2.39 1.51; H 8.03 1.62 2.11; O 2.81 2.47 1.49; H 2.85 1.76 2.16; O 8.14 5.09 1.82; H 8.10 4.12 2.00; O 2.72 5.94 1.36; H 2.74 5.04 1.74; O 5.50 6.70 1.52; H 5.59 7.57 1.94; O 0.01 1.70 1.51; H 0.01 2.37 2.22; O 8.16 11.07 1.41; H 8.16 11.98 1.76; O -0.06 6.66 1.54; H -0.16 7.54 1.94; O 8.18 7.07 0.44; H 8.19 7.72 1.18"}}, {"copies": 12, "per_nm²": 8.6, "mean_of_all_copies_eV": {"rev-vdW-DF2": -1.42, "r²SCAN+rVV10": -1.49, "optB88-vdW": -1.52, "RPBE": -1.01}, "in_rev-vdW-DF2": {"copies_by_their_bonds": {"O to 2 Al": 11, "O to 2 Al and 1 Ta": 1}, "bonds_to_the_slab_Å": {"O–Al": "1.86 to 2.01", "O–Ta": "2.34"}, "to_the_nearest_other_copy_Å": "2.40 to 2.94", "mean_bader_charge_e": -0.94, "work_function_eV": 3.2, "largest_move_of_a_slab_atom_Å": 0.98, "the_last_copy_is_bonded": "O to 2 Al", "the_last_copy's_wavenumbers_cm-1": "144 282 379 531 731 3587", "structure_Å": "O -0.01 1.66 1.41; H 0.03 0.72 1.67; O 8.16 7.12 0.46; H 8.16 7.73 1.23; O 8.14 2.45 1.50; H 8.19 1.74 2.17; O -0.04 6.77 1.51; H -0.16 7.72 1.74; O 2.72 11.17 1.44; H 2.72 12.13 1.66; O 5.49 6.78 1.50; H 5.61 7.73 1.72; O 5.43 1.58 1.48; H 5.39 2.19 2.25; O 8.16 5.14 1.83; H 8.16 4.17 1.99; O 2.72 5.98 1.40; H 2.72 6.52 2.21; O -0.07 10.26 1.49; H -0.05 10.93 2.20; O 2.74 2.63 1.42; H 2.76 3.58 1.68; O 5.50 10.21 1.49; H 5.48 10.83 2.24"}}, {"copies": 15, "per_nm²": 10.8, "mean_of_all_copies_eV": {"rev-vdW-DF2": -1.44, "r²SCAN+rVV10": -1.51, "optB88-vdW": -1.55, "RPBE": -1.01}, "in_rev-vdW-DF2": {"copies_by_their_bonds": {"O to 2 Al": 11, "O to 1 Al": 2, "O to 2 Al and 1 Ta": 2}, "bonds_to_the_slab_Å": {"O–Al": "1.80 to 2.01", "O–Ta": "2.36 to 2.62"}, "to_the_nearest_other_copy_Å": "2.41 to 2.88", "mean_bader_charge_e": -0.92, "work_function_eV": 3.11, "largest_move_of_a_slab_atom_Å": 1.54, "the_last_copy_is_bonded": "O to 2 Al", "the_last_copy's_wavenumbers_cm-1": "248 337 467 839 1037 3371", "structure_Å": "O -0.01 6.65 1.51; H 0.12 7.55 1.96; O 5.49 6.75 1.52; H 5.61 7.70 1.75; O 5.44 10.14 1.47; H 5.50 10.78 2.22; O 8.21 10.83 1.38; H 7.96 11.64 1.94; O 0.91 8.96 2.30; H 0.83 9.40 3.15; O 0.18 11.23 0.73; H 0.10 11.87 1.47; O -0.16 2.18 1.20; H -0.45 3.13 1.10; O 8.01 2.29 1.72; H 7.63 1.93 2.55; O 2.74 5.92 1.44; H 2.72 6.51 2.22; O 9.58 -0.01 2.47; H 9.98 0.48 3.21; O 5.37 1.53 1.48; H 5.30 2.14 2.25; O 2.80 11.08 1.55; H 2.63 12.04 1.66; O 2.70 2.59 1.39; H 2.68 3.54 1.66; O 8.15 7.10 0.47; H 8.16 7.72 1.22; O 8.16 5.10 1.81; H 8.17 4.12 1.96"}}, {"copies": 18, "per_nm²": 12.9, "mean_of_all_copies_eV": {"rev-vdW-DF2": -1.46, "r²SCAN+rVV10": -1.54, "optB88-vdW": -1.59, "RPBE": -1.01}, "in_rev-vdW-DF2": {"copies_by_their_bonds": {"O to 2 Al": 12, "O to 1 Al": 5, "O to 2 Al and 1 Ta": 1}, "bonds_to_the_slab_Å": {"O–Al": "1.80 to 1.97", "O–Ta": "2.54"}, "to_the_nearest_other_copy_Å": "2.52 to 2.82", "mean_bader_charge_e": -0.9, "work_function_eV": 3.01, "largest_move_of_a_slab_atom_Å": 1.51, "the_last_copy_is_bonded": "O to 2 Al", "the_last_copy's_wavenumbers_cm-1": "252 375 525 876 1138 2994", "structure_Å": "O 9.65 8.76 2.07; H 10.59 8.74 2.43; O 5.57 10.42 1.52; H 5.27 9.50 1.85; O 0.05 1.71 1.58; H 0.45 1.98 2.43; O 1.39 8.79 2.37; H 1.87 9.15 3.14; O 4.60 12.96 2.41; H 4.99 12.60 3.23; O 8.24 1.84 0.79; H 8.10 1.20 1.58; O 3.70 -0.01 2.37; H 3.42 0.31 3.24; O 2.65 2.50 1.57; H 2.93 3.44 1.59; O 9.44 4.10 2.20; H 9.43 3.79 3.12; O 4.66 8.12 2.23; H 5.28 7.64 2.80; O 7.94 6.26 1.59; H 8.29 5.38 1.89; O 5.50 1.91 1.50; H 5.98 1.32 2.14; O -0.15 6.31 1.15; H -0.38 5.46 1.62; O 2.80 11.04 1.62; H 2.25 11.71 2.12; O 5.23 5.86 0.66; H 5.28 5.27 1.43; O 2.57 6.26 1.60; H 2.14 6.87 2.25; O 8.22 11.26 1.46; H 8.39 12.22 1.54; O 0.15 10.86 0.83; H 0.25 11.57 1.54"}}, {"copies": 21, "per_nm²": 15.1, "mean_of_all_copies_eV": {"rev-vdW-DF2": -1.28, "r²SCAN+rVV10": -1.36, "optB88-vdW": -1.39, "RPBE": -0.8}, "in_rev-vdW-DF2": {"copies_by_their_bonds": {"O to 2 Al": 11, "O to 1 Al": 5, "O to 2 Al and 1 Ta": 3, "O to 1 Al and 1 Ta": 2}, "bonds_to_the_slab_Å": {"O–Al": "1.78 to 2.03", "O–Ta": "2.20 to 2.45"}, "to_the_nearest_other_copy_Å": "2.49 to 2.78", "mean_bader_charge_e": -0.88, "work_function_eV": 2.83, "largest_move_of_a_slab_atom_Å": 1.73, "the_last_copy_is_bonded": "O to 2 Al and 1 Ta", "the_last_copy's_wavenumbers_cm-1": "318 404 440 785 968 3041", "structure_Å": "O 0.09 7.00 1.27; H 0.27 7.92 1.55; O 0.10 10.91 1.97; H 0.25 11.69 2.58; O 2.80 11.61 1.91; H 2.46 12.25 2.58; O 2.28 9.53 0.55; H 2.77 9.17 1.34; O 9.76 9.49 0.21; H 9.53 8.93 0.99; O 8.12 11.29 1.43; H 7.87 12.19 1.72; O 3.64 7.96 2.23; H 4.46 8.17 2.71; O 3.71 0.49 2.75; H 3.45 1.11 3.45; O 2.58 5.71 1.42; H 2.41 6.12 2.29; O -0.04 4.40 1.13; H 0.79 4.44 1.64; O 5.54 10.44 1.54; H 5.77 9.63 2.09; O 8.30 6.17 1.54; H 8.39 5.36 2.13; O 4.94 13.07 2.54; H 5.45 12.72 3.28; O 5.51 1.95 1.38; H 5.90 1.56 2.19; O 0.06 1.71 1.54; H 0.53 1.97 2.36; O 6.49 8.18 2.48; H 7.17 8.28 3.16; O 2.60 2.67 1.48; H 2.88 3.61 1.38; O 5.49 6.11 0.90; H 5.47 5.52 1.68; O 8.39 1.61 0.59; H 8.31 1.09 1.47; O 8.58 3.64 2.26; H 8.14 3.00 2.85; O 6.98 3.86 0.14; H 7.32 4.07 1.07"}}, {"copies": 24, "per_nm²": 17.2, "mean_of_all_copies_eV": {"rev-vdW-DF2": -1.22, "r²SCAN+rVV10": -1.31, "optB88-vdW": -1.34, "RPBE": -0.7}, "in_rev-vdW-DF2": {"copies_by_their_bonds": {"O to 2 Al": 12, "O to 2 Al and 1 Ta": 7, "O to 1 Al": 5}, "bonds_to_the_slab_Å": {"O–Al": "1.83 to 2.05", "O–Ta": "2.20 to 2.56"}, "to_the_nearest_other_copy_Å": "2.30 to 2.71", "mean_bader_charge_e": -0.88, "work_function_eV": 2.39, "largest_move_of_a_slab_atom_Å": 1.41, "the_last_copy_is_bonded": "O to 1 Al", "the_last_copy's_wavenumbers_cm-1": "246 321 452 492 847 3656", "structure_Å": "O 5.67 10.54 1.56; H 5.70 9.66 2.05; O 3.69 7.91 2.15; H 4.53 8.02 2.63; O 5.46 6.00 0.81; H 5.41 5.38 1.57; O 8.01 6.23 1.88; H 8.03 5.30 2.24; O 9.27 8.44 2.34; H 9.89 8.34 3.09; O 3.26 9.78 0.49; H 3.40 9.12 1.29; O 2.71 5.57 1.39; H 2.50 5.97 2.26; O 8.45 10.98 1.86; H 8.14 10.69 2.73; O 6.98 3.89 0.10; H 7.21 4.06 1.07; O 8.27 3.68 2.30; H 7.78 3.00 2.78; O 4.63 12.90 2.30; H 5.07 12.57 3.10; O 0.43 6.99 1.47; H 0.72 7.92 1.70; O 2.69 2.78 1.46; H 2.92 3.75 1.43; O 7.05 12.24 0.04; H 7.01 12.81 0.85; O -0.74 4.99 1.04; H -0.02 5.05 1.70; O 0.68 9.52 1.83; H 0.99 9.90 2.68; O 2.45 11.51 1.77; H 1.97 12.25 2.23; O 5.60 1.96 1.44; H 6.01 1.29 2.05; O 8.35 1.61 0.60; H 8.10 1.03 1.43; O 1.10 0.73 0.19; H 1.04 0.14 0.98; O -0.07 2.37 1.92; H 0.10 2.59 2.86; O -0.15 11.41 0.53; H -0.01 12.02 1.33; O 3.36 0.42 2.25; H 2.95 0.92 2.97; O 6.28 8.21 2.46; H 7.05 8.21 3.06"}}, {"copies": 28, "per_nm²": 20.1, "mean_of_all_copies_eV": {"rev-vdW-DF2": -1.14, "r²SCAN+rVV10": -1.25, "optB88-vdW": -1.25, "RPBE": -0.59}, "in_rev-vdW-DF2": {"copies_by_their_bonds": {"O to 2 Al": 14, "O to 2 Al and 1 Ta": 10, "O to 1 Al": 4}, "bonds_to_the_slab_Å": {"O–Al": "1.85 to 2.00", "O–Ta": "2.19 to 2.43"}, "to_the_nearest_other_copy_Å": "2.51 to 2.68", "mean_bader_charge_e": -0.87, "work_function_eV": 2.56, "largest_move_of_a_slab_atom_Å": 1.16, "the_last_copy_is_bonded": "O to 2 Al and 1 Ta", "the_last_copy's_wavenumbers_cm-1": "287 426 469 678 848 3461", "structure_Å": "O -1.30 7.69 0.06; H -1.10 8.25 0.84; O 0.01 9.80 1.14; H 0.02 9.95 2.10; O -1.43 11.93 1.94; H -0.54 12.04 2.35; O 6.80 12.01 1.91; H 7.70 12.09 2.31; O 6.71 7.70 0.05; H 6.52 8.28 0.83; O 8.14 6.60 1.81; H 8.09 6.17 2.67; O 5.45 9.80 1.14; H 5.45 9.95 2.10; O -0.01 6.72 2.01; H -0.03 6.35 2.91; O 5.43 6.72 2.01; H 5.40 6.35 2.91; O 1.28 7.70 0.05; H 1.08 8.28 0.83; O 1.34 1.04 0.13; H 1.27 0.44 0.95; O 1.36 12.01 1.91; H 2.26 12.09 2.31; O 9.56 1.04 0.10; H 9.58 0.44 0.92; O 4.14 7.69 0.06; H 4.34 8.25 0.84; O 9.53 4.39 2.12; H 8.70 4.24 2.61; O 4.01 11.93 1.94; H 4.90 12.04 2.35; O 2.72 9.86 0.66; H 2.72 9.38 1.52; O 6.80 4.42 2.14; H 5.90 4.37 2.53; O 2.71 6.60 1.81; H 2.65 6.17 2.67; O 0.02 2.06 2.06; H -0.02 2.39 2.97; O 2.76 2.26 1.94; H 2.79 1.30 2.08; O 1.36 4.42 2.14; H 0.46 4.37 2.53; O 4.12 1.04 0.10; H 4.14 0.44 0.92; O 8.20 2.26 1.94; H 8.23 1.30 2.08; O 6.78 1.04 0.13; H 6.71 0.44 0.95; O 4.10 4.39 2.12; H 3.26 4.24 2.61; O 5.46 2.06 2.06; H 5.42 2.39 2.97; O 8.16 9.86 0.66; H 8.16 9.38 1.52"}}], "denser_layers": "With 29 copies PET-MAD's relaxations left no such layer: two copies came within bonding distance (28 starts); one of the slab's atoms left its site (3 starts); a copy broke up (1 start). DFT didn't try that count. So the last row is where the search ended, and a real layer may saturate before or after it.", "unevenness": "In rev-vdW-DF2 these counts lie above patches of a thinner and a denser layer: 9 (0.23 eV a cell), 12 (0.57 eV a cell), 15 (0.38 eV a cell), 21 (1.26 eV a cell), 24 (0.49 eV a cell). Either the copies gather into islands, or the denser layer rebuilds the face, or the cell or the search missed a lower arrangement.", "lower_structures": ["In rev-vdW-DF2, with 24 in the cell, a start in which two copies came within bonding distance ended 1.59 eV a cell lower, so that layer is at best metastable.", "In rev-vdW-DF2, with 28 in the cell, a start in which one of the slab's atoms left its site ended 0.40 eV a cell lower, so that layer is at best metastable."], "whether_the_methods_agree_on_further_copies": {"margin_eV": 0.05, "on_each_member's_sign": {"agree": 3, "disagree": 0}, "on_each_pair's_order": {"agree": 1, "disagree": 0, "too_close_to_tell": 2}}, "doubts": ["Some of these results are doubtful; see the notes after them."], "notes_on_the_results": {"doubts": ["With 9, 12, 15, 18, 21, 24, 28 in the cell, atoms of the slab move by up to 1.7 Å, which the listed structures don't show. So those energies include a lifting of atoms or a rebuilding of the face, which wasn't searched for itself. They can lie several eV a cell above the lowest, so no further copy's energy is listed between such a row and the next."]}, "run_times": ["a search for a fragment's layers with the learned potential PET-MAD (144 atoms): 9,932 s on 16 vCPUs (AMD EPYC).", "anneals by molecular dynamics, and relaxations with a learned potential, and not DFT, 10 runs (86 to 140 atoms): 52 to 119 s each on one shared H100.", "relaxations with a learned potential, and not DFT, 10 runs (86 to 140 atoms): 1 to 3 s each on one shared H100.", "rev-vdW-DF2 relaxation of a slab in our DFT code, 40 runs (84 to 140 atoms): 35 to 517 s each on 16 vCPUs (AMD EPYC).", "rev-vdW-DF2 single point on a slab in our DFT code, with a search for lower electronic states, 12 runs (84 to 140 atoms): 18 to 453 s each on 16 vCPUs (AMD EPYC).", "r²SCAN+rVV10 single point on a slab in our DFT code, with a search for lower electronic states, 11 runs (84 to 140 atoms): 126 to 279 s each on 16 vCPUs (AMD EPYC).", "optB88-vdW single point on a slab in our DFT code, with a search for lower electronic states, 11 runs (84 to 140 atoms): 29 to 117 s each on 16 vCPUs (AMD EPYC).", "RPBE single point on a slab in our DFT code, with a search for lower electronic states, 11 runs (84 to 140 atoms): 28 to 87 s each on 16 vCPUs (AMD EPYC).", "rev-vdW-DF2 force constants of an adsorbate by finite differences in our DFT code, 10 runs (86 to 140 atoms): 250 to 348 s each on 16 vCPUs (AMD EPYC)."]}